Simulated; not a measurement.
{"formula": "Ag2HgSiSe4", "space_group": "I-42m", "property": "refractive index and optical absorption", "method": {"name": "r²SCAN+rVV10 by independent particles, moved to HSE06's gap, without excitons, local fields, phonons or spin–orbit coupling", "program": "dft", "known_error": "In our tests on 54 crystals with direct gaps over 1.2 eV, it missed the refractive index measured below the gap by 3% on average, while Abbe numbers were about a quarter too high, and absorption near the edge was often only half the measured."}, "notes": ["The onsets share the error of HSE06's gap. In our tests on 80 compounds of Cu or Ag, HSE06 missed the measured gap by 0.35 eV on average, and was usually too narrow.", "The remaining notes are on the crystal's structure and ground state.", "The ground state's two gaps alone don't show whether spin–orbit coupling has inverted the bands.", "r²SCAN+rVV10 puts Cu's and Ag's filled d levels too high, so such a compound's gap is typically 0.6 to 1.1 eV too narrow, and can close."], "caution": "Some of these results are doubtful; see the notes after them.", "structure": {"cell": {"a": 5.827, "c": 11.976}, "sites": [["Ag", "4d", 0, 0.5, 0.25], ["Hg", "2a", 0, 0, 0], ["Si", "2b", 0, 0, 0.5], ["Se", "8i", 0.22, 0.22, 0.3834]], "relaxed_in": "r²SCAN+rVV10", "starting_structure": "a calculated one, made by putting other elements into a structure from the Materials Project or the Crystallography Open Database and relaxing it with the learned potential PET-OMat"}, "values": {"refractive_index_at_long_wavelengths": 2.85, "electronic_permittivity": 8.14, "refractive_index_at_589_nm": 3.13, "refractive_index_at_589_nm_by_polarisation": {"across c": 3.17, "along c": 3.04}, "birefringence_at_long_wavelengths": 0.076, "birefringence_at_589_nm": 0.123, "abbe_number": null, "onset_of_direct_absorption_at_1_per_μm_eV": 1.02, "onset_above_band_gap_eV": 0.08, "onset_of_direct_absorption_at_10_per_μm_eV": 2.18, "direct_absorption_at_589_nm_per_μm": 9.0, "efficiency_of_an_ideal_solar_cell_0.5_μm_thick_by_direct_absorption_percent": 27.4}, "ground_state": {"method": "r²SCAN+rVV10", "program": "dft", "energy_above_hull_meV_per_atom": 29, "magnetic_order": "none"}, "notes_on_the_results": {"notes": ["Every transition is moved up by 0.61 eV, which makes the least direct gap 0.99 eV, as in HSE06. The band gap in HSE06 is 0.93 eV, and without phonons nothing is absorbed between the two.", "The transition across r²SCAN+rVV10's least direct gap, at Γ, is allowed: its Kane energy 2|p|²/m is 3.3 eV, as a mean over polarisations (5.0 across c and 0.00 along c). That is summed over the 2 transitions within about 0.03 eV of the lowest.", "Some polarisation reaches 1 per μm at 1.00 eV, and at 1.30 eV all of them do, a spread of 0.29 eV. By axis, it is first reached at 1.00 eV across c and 1.30 eV along c.", "Up to 8 eV, the mean ε₂, smoothed, has peaks of 5.5 at 2.9 eV, 8.3 at 5.6 eV and 7.2 at 7.4 eV.", "Light of 589 nm lies above the direct gap, so the index there is the real part of a complex one, which we haven't tested and which can change fast with the wavelength. The mean index rises by 0.0455 from 656 to 486 nm, for an Abbe number of 46.7, which doesn't count, since the crystal absorbs at or near those wavelengths.", "Sunlight (AM1.5G) offers 51.7 mA/cm² above the band gap of 0.93 eV, of which a film 500 nm thick on a mirror, with no reflection at its front, absorbs 46.2. With only the radiative loss of a perfect absorber with that gap, a film's efficiency would be 27.4%. That is as uncertain as the absorption near the edge.", "The shift exceeds the gap that it corrects, so the strength of the absorption near the edge is uncertain. If p, d or f levels of Hg form a band edge, spin–orbit coupling mixes them, which can shrink the spread between polarisations.", "Spin–orbit coupling, which is left out, narrows the least direct gap by 0.08 eV, and may move the onsets by as much."]}, "run_times": {"this_property": ["HSE06 single point with band energies (8 atoms, 75 k-points, bands at 2 k-points): 31 s on 16 vCPUs (AMD EPYC).", "HSE06 single point (8 atoms, 75 k-points): 20 s on 16 vCPUs (AMD EPYC).", "r²SCAN+rVV10 single point with independent-particle optics, 2 runs (8 atoms, 144 k-points): 27 s (1 k-point for the optics, 11 empty bands) and 9.1 min (38 empty bands) on 4 vCPUs (AMD EPYC).", "Together these used 52 vCPU-minutes."]}}